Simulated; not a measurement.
{"material": "amorphous Si₇₄H₂₆ at 1.964 g/cm³", "family": "covalent amorphous films", "design": {"base": "Si", "second": "H", "second_percent": 26, "third": null, "third_percent": 0, "fourth": null, "fourth_percent": 0, "packing": 89}, "nominal_atomic_percent": {"H": 26.0, "Si": 74.0}, "method": "One cell of this glass, which learned potentials quenched from the melt and DFT then relaxed. One cell's values scatter about the glass's. Springs hindered gas molecules from forming while it was hot, and where there is Si they also hinder any O from bonding to C or H. The density is an input. So fast a quench leaves far more dangling bonds than a real film has, and the composition may really crystallise or unmix. VASP then calculated the cells in r²SCAN+rVV10 at one k-point, without spin. A cell counts as relaxed if no force is over 0.15 eV/Å. A learned potential proposes how the ions follow a strain or a field, and directions in which it slides are pinned. That can leave one cell's modulus a fifth too high. The moduli are Voigt's averages, an upper bound. Neighbours are counted within 0.4 Å of the sum of their covalent radii but not across four-membered rings, and their means are over the atoms other than hydrogen. The mean bond length averages each kind of bond's median, and leaves out bonds to hydrogen. The formation energy is from the elements' crystals and molecules, whose runs had their own cutoff and k-meshes, with no correction. The electrons' responses are plain r²SCAN's. The spectrum is of independent electrons on a finer mesh, with the empty bands raised by HSE06's shift. The index is at 633 nm, from ε∞ in a finite field, with that spectrum's dispersion. A defect's absorption can pull a cell's index below √ε∞.", "check_against_measurements": {"summary": "Against measurements on deposited films, at their measured densities, this method's mean error, and its root-mean-square error in a change, were: Young's modulus 15% high and 31% (9 cases, and 4 with no value); index 31% high and 76% (10 cases, and 7 with no value); dielectric constant κ 4% low and 23% (13 cases, and 1 with no value). Over amorphous materials of all sorts, they were 1% high and 2% for 50 bond lengths, and 1% high and 13% for 53 coordination numbers. The index did no better than predicting no change. No formation energy or thermal conductivity was compared.", "properties": {"Young's modulus": {"bar": "missed, with an error in a change of 31%, against a bar of 22% and 143% for predicting no change", "least_change_taken_as_resolved": "37%"}, "dielectric constant κ": {"bar": "missed, with an error in a change of 23%, against a bar of 15% and 40% for predicting no change", "least_change_taken_as_resolved": "27%"}, "mean bond length": {"bar": "missed, with an error in a change of 2.7% among films, against a bar of 2% and 22% for predicting no change", "least_change_taken_as_resolved": "4%"}, "mean coordination number": {"bar": "missed, with an error in a change of 13% (15% among films), against a bar of 10% and 69% for predicting no change", "least_change_taken_as_resolved": "17%"}}, "failed": {"refractive index": "an error in a change of 76%, against a bar of 3.5% and 18% for predicting no change"}}, "atoms_in_the_cell": {"H": 32, "Si": 91}, "density_g_per_cm3": 1.964, "youngs_modulus_gpa": 67.728, "mean_coordination": 3.989, "mean_bond_length_angstrom": 2.337, "formation_energy_ev_per_atom": 0.205, "pressure_gpa": 1.485, "bulk_modulus_gpa": 46.839, "shear_modulus_gpa": 26.898, "hse06_gap_between_levels_at_gamma_ev": 0.281, "failures": ["It gave no response to a field. Its gap in r²SCAN is under 0.25 eV, which is too narrow for a finite field."], "structure_from_the_learned_potential": {"cubic_cell_side_angstrom": 12.982, "positions_angstrom": {"H": [[10.94, 9.221, 5.209], [3.594, 5.684, 2.428], [9.501, 0.225, 10.336], [12.512, 11.949, 9.268], [11.203, 10.862, 3.705], [0.189, 9.346, 12.131], [10.652, 9.135, 10.315], [2.598, 7.626, 1.246], [1.926, 11.444, 11.882], [1.887, 10.157, 0.909], [12.197, 8.992, 8.456], [11.984, 1.065, 5.968], [0.199, 0.567, 0.56], [10.498, 7.589, 12.487], [5.421, 7.716, 9.03], [8.457, 6.667, 12.67], [5.19, 8.345, 0.864], [11.546, 12.524, 0.815], [9.972, 10.123, 0.62], [8.097, 11.649, 10.852], [10.855, 1.153, 8.637], [8.661, 12.646, 6.187], [0.979, 12.413, 4.142], [9.742, 11.615, 7.774], [0.276, 8.175, 5.298], [10.895, 8.345, 2.606], [5.279, 9.985, 4.64], [12.656, 6.973, 2.252], [5.329, 8.84, 3.024], [1.003, 9.511, 7.206], [3.559, 10.891, 5.457], [3.116, 10.262, 2.966]], "Si": [[6.848, 3.149, 4.226], [10.994, 2.638, 8.695], [7.662, 3.752, 6.403], [6.383, 10.844, 5.126], [3.339, 2.255, 10.086], [2.998, 7.24, 6.752], [3.484, 1.618, 7.805], [6.539, 6.299, 1.864], [9.91, 5.302, 3.459], [9.985, 11.663, 3.391], [3.476, 5.036, 3.783], [5.318, 11.616, 8.135], [6.34, 5.808, 6.519], [10.889, 1.735, 5.195], [5.028, 4.326, 7.693], [2.965, 5.338, 8.162], [5.965, 7.669, 3.659], [0.68, 4.752, 10.904], [0.056, 5.055, 5.83], [7.853, 4.539, 2.673], [6.962, 10.924, 1.496], [10.74, 5.252, 5.683], [2.414, 11.25, 10.481], [1.15, 4.921, 0.239], [9.72, 8.816, 5.968], [9.125, 10.263, 7.696], [8.862, 1.204, 0.491], [2.258, 6.945, 12.947], [11.695, 2.005, 2.976], [5.561, 0.743, 7.215], [8.255, 7.539, 0.877], [3.22, 0.01, 1.404], [8.607, 6.978, 8.882], [6.908, 2.253, 10.465], [2.072, 2.971, 1.141], [2.457, 9.0, 9.985], [12.267, 7.527, 8.198], [10.242, 6.94, 7.19], [5.047, 1.037, 11.128], [7.357, 0.962, 3.745], [9.31, 9.06, 9.669], [1.268, 1.322, 10.606], [8.92, 1.327, 11.148], [9.231, 0.198, 4.919], [8.215, 8.322, 4.206], [8.777, 5.339, 10.574], [5.61, 9.982, 11.341], [5.063, 1.051, 0.465], [0.706, 7.18, 6.332], [7.979, 10.475, 3.49], [9.714, 7.438, 2.67], [4.076, 6.237, 11.702], [10.628, 0.253, 1.739], [7.118, 4.199, 11.83], [5.096, 9.812, 0.63], [10.036, 3.308, 10.687], [5.419, 5.084, 0.185], [2.967, 4.642, 10.374], [6.564, 2.629, 8.153], [7.003, 0.279, 1.488], [10.598, 6.308, 11.733], [0.919, 12.498, 9.196], [4.581, 8.118, 10.418], [4.442, 3.165, 1.2], [1.494, 1.046, 0.027], [4.599, 6.544, 5.147], [8.553, 9.785, 0.289], [1.929, 0.042, 7.114], [11.291, 4.093, 2.059], [8.516, 3.528, 0.624], [3.262, 3.432, 6.378], [10.001, 3.344, 6.632], [1.001, 2.368, 3.281], [10.621, 4.254, 12.825], [1.205, 4.589, 3.919], [4.658, 11.85, 10.339], [3.131, 10.67, 1.535], [0.066, 5.538, 2.149], [7.918, 10.194, 11.122], [0.183, 3.042, 9.405], [6.655, 7.707, 7.834], [3.739, 0.764, 3.715], [4.593, 3.012, 3.548], [0.877, 8.179, 11.502], [3.374, 11.187, 6.905], [1.677, 0.602, 4.759], [6.849, 10.066, 7.296], [5.627, 0.053, 4.968], [12.509, 6.673, 10.386], [2.389, 9.27, 7.698], [1.221, 3.893, 7.475]]}}, "structure_relaxed_by_dft": {"cubic_cell_side_angstrom": 12.982, "positions_angstrom": {"H": [[10.922, 9.169, 5.162], [3.567, 5.74, 2.431], [9.589, 0.224, 10.361], [12.512, 11.908, 9.26], [11.206, 10.866, 3.724], [0.177, 9.364, 12.042], [10.686, 9.123, 10.316], [2.652, 7.722, 1.205], [1.98, 11.439, 11.897], [1.888, 10.16, 0.893], [12.167, 8.987, 8.441], [12.013, 1.095, 5.98], [0.18, 0.627, 0.604], [10.452, 7.639, 12.44], [5.414, 7.734, 8.994], [8.424, 6.688, 12.645], [5.217, 8.351, 0.855], [11.544, 12.498, 0.82], [9.986, 10.123, 0.604], [8.097, 11.693, 10.849], [10.824, 1.189, 8.6], [8.623, 12.665, 6.2], [1.008, 12.362, 4.148], [9.809, 11.64, 7.741], [0.262, 8.099, 5.288], [10.876, 8.347, 2.595], [5.291, 9.915, 4.718], [12.669, 6.962, 2.397], [5.285, 8.863, 3.013], [0.988, 9.543, 7.251], [3.568, 10.925, 5.439], [3.125, 10.26, 2.961]], "Si": [[6.829, 3.141, 4.209], [10.954, 2.679, 8.688], [7.621, 3.713, 6.399], [6.382, 10.836, 5.131], [3.334, 2.265, 10.092], [2.995, 7.222, 6.786], [3.498, 1.615, 7.801], [6.515, 6.316, 1.874], [9.917, 5.285, 3.432], [9.983, 11.655, 3.401], [3.463, 5.046, 3.778], [5.324, 11.625, 8.123], [6.298, 5.768, 6.562], [10.891, 1.74, 5.215], [5.004, 4.323, 7.799], [2.91, 5.327, 8.193], [5.927, 7.695, 3.663], [0.644, 4.74, 10.958], [0.048, 4.974, 5.869], [7.841, 4.545, 2.662], [6.975, 10.922, 1.5], [10.738, 5.26, 5.655], [2.432, 11.217, 10.486], [1.166, 4.985, 0.287], [9.707, 8.805, 5.948], [9.179, 10.292, 7.679], [8.872, 1.21, 0.491], [2.273, 7.0, 12.938], [11.693, 1.995, 2.99], [5.587, 0.738, 7.196], [8.232, 7.54, 0.868], [3.236, 0.021, 1.387], [8.597, 7.008, 8.895], [6.935, 2.216, 10.447], [2.083, 2.991, 1.121], [2.496, 8.968, 9.96], [12.265, 7.516, 8.187], [10.225, 6.935, 7.187], [5.052, 1.045, 11.12], [7.376, 0.962, 3.732], [9.343, 9.089, 9.662], [1.259, 1.3, 10.604], [8.952, 1.311, 11.15], [9.233, 0.187, 4.935], [8.199, 8.291, 4.188], [8.752, 5.359, 10.581], [5.633, 10.0, 11.327], [5.083, 1.071, 0.454], [0.696, 7.114, 6.334], [7.976, 10.459, 3.499], [9.709, 7.42, 2.639], [4.073, 6.228, 11.706], [10.627, 0.24, 1.744], [7.093, 4.185, 11.797], [5.104, 9.821, 0.62], [10.03, 3.328, 10.711], [5.417, 5.083, 0.188], [2.93, 4.655, 10.399], [6.555, 2.611, 8.155], [7.016, 0.28, 1.483], [10.577, 6.33, 11.729], [0.919, 12.456, 9.194], [4.635, 8.101, 10.43], [4.447, 3.172, 1.211], [1.473, 1.061, 0.022], [4.592, 6.535, 5.166], [8.565, 9.791, 0.278], [1.928, 0.051, 7.122], [11.328, 4.079, 2.06], [8.499, 3.54, 0.61], [3.303, 3.397, 6.352], [9.972, 3.364, 6.617], [1.005, 2.329, 3.268], [10.62, 4.279, 12.841], [1.218, 4.529, 3.969], [4.659, 11.86, 10.324], [3.133, 10.673, 1.524], [0.09, 5.539, 2.221], [7.938, 10.228, 11.102], [0.15, 3.046, 9.448], [6.649, 7.745, 7.799], [3.734, 0.771, 3.706], [4.569, 3.024, 3.577], [0.874, 8.179, 11.454], [3.378, 11.202, 6.89], [1.679, 0.576, 4.759], [6.895, 10.116, 7.308], [5.628, 0.043, 4.934], [12.49, 6.65, 10.367], [2.396, 9.277, 7.672], [1.236, 3.821, 7.515]]}}, "run_times": ["melt and quenches on learned NEPs in LAMMPS, and an anneal on PET-MAD-S 1.6, 6 runs (123 atoms): 5,566 to 6,743 s each on 4 vCPUs (AMD EPYC).", "r²SCAN+rVV10 relaxation in VASP, 6 runs (123 atoms): 261 to 683 s each on 16 vCPUs (AMD EPYC, Intel Xeon).", "r²SCAN response to a field in VASP, with no result, 3 runs: 70 to 120 s each on 16 vCPUs (AMD EPYC).", "r²SCAN+rVV10 elastic constants in VASP, 6 runs (123 atoms): 576 to 2,217 s each on 16 vCPUs (AMD EPYC, Intel Xeon).", "HSE06 levels in VASP, 4 runs (123 atoms): 368 to 613 s each on 16 vCPUs (AMD EPYC).", "r²SCAN optical spectrum in VASP, 4 runs (123 atoms): 284 to 437 s each on 16 vCPUs (AMD EPYC, Intel Xeon).", "r²SCAN response to a field in VASP (123 atoms): 2,533 s on 16 vCPUs (AMD EPYC).", "r²SCAN response to a field in VASP (again, by damped steps, as the Born charges had missed their sum rule) (123 atoms): 6,319 s on 16 vCPUs (AMD EPYC).", "r²SCAN+rVV10 force constants in VASP (123 atoms): 532 s on 16 vCPUs (AMD EPYC)."]}